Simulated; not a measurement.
{"film": "amorphous Ga–Zn oxide (Ga:Zn = 1:1)", "defect": "one added F", "series": "Added F atoms in amorphous Ga–Zn oxide (Ga:Zn = 1:1), from site to site", "method": "Plane-wave PAW DFT in our DFT code, at the one k-point (¼, ¼, ¼) and at the film's own fixed lattice. r²SCAN found the structures, with the middle of a smooth cutoff at 330 eV in the searches and then at 540 eV. HSE06, DD-PBE0 and HISS are single points at those structures, at 510 eV. DD-PBE0 has 1/ε∞ = 0.306 of exact exchange, by the film's calculated ε∞, and HISS is a double range-separated hybrid. An even number of electrons was relaxed without spin, and then tested for a lower magnetic state in r²SCAN, but not in the hybrids. \"HSE06, relaxed\" is no single point, but has each structure converged again in HSE06. At each charge DFT relaxed starting structures about the site. Where a first round of those gave a form of the wanted sort, with an even number of electrons, a learned potential proposed more. The lowest form of that sort was taken, which needn't be the lowest in the cell. Where hops were searched, it then settled, step by step, into any lower minimum that it reaches with its charge kept, either over less than 0.2 eV or, if that minimum is no hop away, by a way no higher than its lowest hop. The film wasn't annealed about it. Only the ion F⁻ was searched, between the film's atoms or in the place of an O that it pushes out. The first starts lay within about 3.5 Å of the chosen O, and were followed wherever they relaxed to. A formation energy has the Fermi level at the same method's conduction edge, counts F from ½F₂ at rest, and has Kumagai and Oba's correction for a charge's images. The edges are from a 2×2×2 mesh through Γ. Electrons that spread over more than a quarter of the atoms are the band's, and give no value. Atoms' charges and spins, lengths and harmonic wavenumbers are r²SCAN's, the last with all but the defect's own atoms held. A free energy adds the ideal gases, those atoms' modes and an O₂'s spin states, less the chosen O's three modes for each O of the film that those atoms include or replace, and no other change in the film's vibrations or edges. To see whether the glass itself had relaxed, each of r²SCAN's forms was undone and relaxed, which can miss a gain. A form one hop away wasn't, and may include one. It's the end of a hop that was recorded, and others may end lower. In, Ga and Zn count as bonded to O, F or N within 2.65, 2.35 and 2.5 Å, and to Cl within 0.35 more. Two anions are bonded within 2.1 Å, or 2.3 with Cl. A metal's count of O leaves out an added O₂. Its bond to O is broken or made if it passes that length by 0.15 Å on both sides. Coordinates are in Å from the middle of the defect's anions, or from the O that has most of a lone hole, as are a form's distances to the chosen site and to other forms. The film's change leaves out any atom that is added or taken out, with its bonds.", "film's_making": "The film is modelled by 8 cubic, periodic and stoichiometric cells of 162 atoms, with no surface and no hydrogen of their own. A learned potential cooled each from a melt, at 10 K/ps from 1,900 to 700 K, at no pressure. r²SCAN relaxed the cells to zero pressure, though a cube keeps a shear stress of about 1 GPa, and aged them: it put a vacancy (neutral, and +2) or a proton at each O, or a hydride beside each metal atom, relaxed, undid that and relaxed again, and kept any form that was over 0.04 eV lower with no O–O or metal–metal bond. A wider search can still find lower ones. A sputtered or ALD film isn't made so, and its structure may differ.", "known_errors": "At 30 sites of ten such defects in three compositions, r²SCAN's search was repeated with up to twice the starts and other random shakes. Of their 55 forms, 51 kept their energy within 0.05 eV. The other four differed by 0.3 to 0.5 eV (20 to 35% of r²SCAN's mean gap), two each way, so a search can miss a lower form. In cells four times as large, relaxed again in r²SCAN at the lower cutoff and with no new search, 55 formation energies moved by 0.13 eV, and 39 levels by 0.12 (root mean squares; both about 9% of that gap). Those of charged added O, of two holes and of two trapped electrons moved by up to 0.5. At the same structures, 16 r²SCAN levels differed in VASP by 0.04 eV, and 47 formation energies by 0.08 (root mean squares; 3 and 6% of that gap).", "lab_check": "No energy or level of this defect in an amorphous film was compared with a measurement, so those and their trends with composition are unchecked. In crystals, the enthalpies of making ZnF₂ and GaF₃ from their metals' oxides and F₂, with O₂ given off, were compared with measured ones, at 298 K and with r²SCAN's harmonic modes. HSE06's were 2.5% off (0.05 eV for each F; a root mean square), within our bar of 0.2 eV, r²SCAN's and DD-PBE0's 3%, and HISS's 6%. HSE06's gap of amorphous InGaZnO₄ is 21% under measured ones, and DD-PBE0's and HISS's are 8 to 9% over.", "cell": {"atoms": "Ga36 Zn36 O90", "side_Å": 12.66, "film's_density_g/cm³": 5.17}, "site": "cell 6, site 89, an O that was chosen at random, apart from its cell's others", "cell's_gap_eV": {"r²SCAN": 1.76, "HSE06": 2.97, "DD-PBE0": 4.23, "HISS": 3.91, "HSE06, relaxed": 2.98}, "calculated_static_permittivity_in_the_correction": 10.8, "charges": [{"charge": "−1", "starting_structures": "45", "it_is": "a fluoride ion", "its_anions": [{"atom": "F", "its_metals_(and_how_many_O_each_has)": "Zn at 1.96 Å (4 O), Zn at 2.09 Å (4 O)", "Bader_charge_e": -0.8}], "from_the_chosen_site_Å": 2.62, "film's_change": {"furthest_move": "Zn by 0.21 Å"}, "atoms_within_3.5_Å_xyz": "F 0.00 0.00 0.00; Zn -0.71 -1.45 -1.12; Zn 1.23 1.57 -0.61; Ga -0.54 -1.39 2.05; O -0.74 -2.52 0.62; O 1.16 -0.68 2.38; O -0.01 2.73 0.25; O 2.78 0.15 -0.20; O -2.42 -0.37 -1.48; O 1.28 -1.82 -1.85; Ga 2.49 -1.07 1.12; O -1.85 -0.20 2.44; O 1.53 0.98 -2.54; Ga 2.52 -0.49 -1.98; Ga -2.56 1.47 -1.58; O -2.87 1.96 0.17", "its_own_atoms'_wavenumbers_cm⁻¹": [394, 222, 194], "formation_energy_eV": {"r²SCAN": -3.48, "HSE06": -3.49, "DD-PBE0": -4.07, "HISS": -4.06, "HSE06, relaxed": -3.5}, "of_which_the_images'_correction_in_r²SCAN_eV": 0.14, "to_add_for_a_free_energy_eV": {"against": "1 bar of F₂", "100 °C": 0.32, "250 °C": 0.44}}], "note_on_the_runs": "A run of rough relaxations has up to four, with the time of all and the steps of the longest.", "run_times": ["rough r²SCAN relaxations of a search, in our DFT code, 14 runs (162 to 163 atoms): 56 to 930 s each on 4 vCPUs (AMD EPYC, Intel Xeon).", "relaxations with a learned potential, and not DFT (163 atoms): 7 s on one shared H100.", "r²SCAN relaxation and single point, in our DFT code, 2 runs (162 to 163 atoms): 376 to 550 s each on 8 vCPUs (Intel Xeon).", "single points in HSE06, DD-PBE0, HISS, with the search for lower states, in our DFT code, 2 runs (162 to 163 atoms): 36 to 62 s each on one H100.", "HSE06 relaxation and single point, in our DFT code, 2 runs (162 to 163 atoms): 20 to 21 s each on one H100.", "r²SCAN force constants by finite differences, in our DFT code, 2 runs (162 to 163 atoms): 199 to 229 s each on 8 vCPUs (AMD EPYC).", "the molecule F₂ in each method, with its modes, in our DFT code (2 atoms): 326 s on 8 vCPUs (Intel Xeon).", "single points in r²SCAN, HSE06, DD-PBE0, HISS, with the search for lower states, in our DFT code (162 atoms): 131 s on one H100.", "single points in HSE06, with the search for lower states, in our DFT code (162 atoms): 38 s on one H100."]}